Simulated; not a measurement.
{"formula": "ZnFeVO4", "space_group": "C2/m", "property": "electronic permittivity and Born charges", "method": {"name": "HSE06 perturbation theory, with the ions held, on the structure from r²SCAN+U (U = 2.5 eV on Fe and 1 eV on V), in its magnetic order", "program": "dft", "known_error": "In our tests of HSE06 on 15 magnetic insulators, beside four in which it gave no value or didn't finish, the electronic permittivity was typically 6% from the measured one, and no crystal's mean error was much over 10%, except in two compounds of Eu, whose values were 20 and 51% too high."}, "notes": ["The indices and the reflectance, at normal incidence, hold well below the gap and above the vibrations, and the polarisability is by Clausius and Mossotti's relation. A single permittivity is a mean over directions, and the single index and the reflectance follow from the mean electronic permittivity. The principal indices are listed lowest first, and the birefringence is their spread.", "Tensors have x along a and y in the plane of a and b, and a Born tensor is that of the atom at its site's listed position, with a row for each direction of the field. An element's sites are numbered in the structure's order.", "The structure's stability wasn't tested in HSE06.", "The remaining notes are on the crystal's structure and ground state.", "In our tests on oxides, the gap in r²SCAN with a U missed measured ones by 0.5 eV on average, and was about as often too wide as too narrow.", "r²SCAN+U can choose the wrong magnetic order, or give one to a crystal that really has none.", "With a U, an order of the d orbitals can distort a crystal far more than it really does."], "caution": "Some of these results are doubtful; see the notes after them.", "values": {"electronic_permittivity": 4.89, "refractive_index": 2.21, "principal_refractive_indices": [2.184, 2.215, 2.236], "birefringence": 0.052, "reflectance_below_the_gap": 0.142, "electronic_polarisability_Å3_per_formula_unit": 10.1, "electronic_permittivity_tensor": [[4.99, 0, -0.02], [0, 4.77, 0], [-0.02, 0, 4.91]], "born_charges_e": [{"site": "Zn", "mean": 2.37, "tensor": [[2.36, 0, -0.02], [0, 2.38, 0], [0.01, 0, 2.39]]}, {"site": "Fe", "mean": 3.72, "tensor": [[3.62, 0.96, 0.39], [1.0, 4.34, 0.51], [0.37, 0.53, 3.19]]}, {"site": "V1", "mean": 3.0, "tensor": [[3.05, 0, -1.22], [0, 2.63, 0], [-1.0, 0, 3.32]]}, {"site": "V2", "mean": 2.97, "tensor": [[2.62, 0, 0.17], [0, 2.39, 0], [0.56, 0, 3.88]]}, {"site": "O1", "mean": -2.3, "tensor": [[-2.38, 0, -0.12], [0, -2.29, 0], [-0.23, 0, -2.23]]}, {"site": "O2", "mean": -2.26, "tensor": [[-2.2, 0, -0.15], [0, -2.26, 0], [0.04, 0, -2.31]]}, {"site": "O3", "mean": -2.26, "tensor": [[-2.12, -0.01, 0.21], [0.04, -2.33, 0.11], [0.02, -0.13, -2.32]]}]}, "structure": {"cell": {"a": 10.316, "b": 5.957, "c": 5.931, "beta": 124.89}, "sites": [["Zn", "4i", 0.3743, 0, 0.6227], ["Fe", "4e", 0.25, 0.25, 0], ["V", "2a", 0, 0, 0], ["V", "2c", 0, 0, 0.5], ["O", "4i", 0.2354, 0, 0.7512], ["O", "4i", 0.2422, 0, 0.2208], ["O", "8j", 0.0087, 0.2289, 0.7627]], "relaxed_in": "r²SCAN+U (U = 2.5 eV on Fe and 1 eV on V)", "starting_structure": "a calculated one from the Alexandria database"}, "ground_state": {"method": "r²SCAN+U", "program": "dft", "energy_above_hull_meV_per_atom": 0, "magnetic_order": "ferrimagnetic"}, "notes_on_the_results": {"notes": ["Where the gap without exact exchange is narrow or closed, as it is here, HSE06's electronic permittivity can be far off.", "The remaining notes are on the crystal's structure and ground state.", "The crystal's structure is within 0.1 Å of space group Imma.", "The crystal's relaxation began in space group Imma with 14 atoms in the primitive cell, and didn't keep that symmetry."]}, "run_times": {"this_property": ["HSE06 single point (14 atoms, 60 k-points, spin-polarised): 3.1 min on 16 vCPUs (Intel Xeon).", "HSE06 DFPT permittivity and Born charges with their ground state (14 atoms, 60 k-points, further k-points of its own for the field's response, spin-polarised): 5.2 min on 32 vCPUs (Intel Xeon).", "Together these used 3.6 vCPU-hours."]}}